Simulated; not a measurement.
{"formula": "CrPd12Zn3", "space_group": "P4/mmm", "property": "altermagnetism and spin splitting", "method": {"name": "r²SCAN", "program": "dft", "known_error": "Its classing of a given order agreed with a second analysis for all 137 antiferromagnets in our tests, so it is as sure as the calculated order and structure."}, "notes": ["In the calculated order, spins are opposed in all of the Cr–Cr pairs at 3.87 Å and in none at 5.47 Å. The real crystal's pattern can be another.", "The remaining notes are on the crystal's structure and ground state.", "r²SCAN puts the magnetic metals Cr, Fe and Co too low in energy beside many of their compounds, so one that has been made can seem unstable, most of all where that element is among its competing phases.", "r²SCAN can give a metal moments that are too large, or that the real one lacks, and can choose the wrong order."], "values": {"is_altermagnet": false, "largest_spin_moment_within_a_sphere_μB": 3.35}, "structure": {"cell": {"a": 3.867, "c": 15.585}, "sites": [["Cr", "1a", 0, 0, 0], ["Pd", "1c", 0.5, 0.5, 0], ["Pd", "1d", 0.5, 0.5, 0.5], ["Pd", "2h", 0.5, 0.5, 0.2497], ["Pd", "4i", 0, 0.5, 0.1253], ["Pd", "4i", 0, 0.5, 0.3753], ["Zn", "1b", 0, 0, 0.5], ["Zn", "2g", 0, 0, 0.2519]], "relaxed_in": "r²SCAN", "starting_structure": "a calculated one from the Alexandria database"}, "ground_state": {"method": "r²SCAN", "program": "dft", "energy_above_hull_meV_per_atom": 32, "magnetic_order": "antiferromagnetic"}, "notes_on_the_results": {"notes": ["It isn't an altermagnet, since a translation takes one spin's atoms to the other's, which makes the two spins' bands the same at every k-point. None of the orders that were searched is one."]}}